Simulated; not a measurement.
{"formula": "TaNbO5", "space_group": "Cc", "property": "surface energy and band edges", "of": {"face": "(0 0 1)", "terminations": ["O, with Nb at 1.38 Å beneath it as cut", "O, with O at 1.50 Å beneath it as cut"]}, "method": {"name": "r²SCAN on a slab", "program": "dft"}, "notes": ["The cut isn't flat, but goes round some atoms.", "The cut breaks 7.5 Ta–O (2.00 to 2.17 Å) and 3.8 Nb–O (2.31 Å) bonds per nm², for the two new faces together.", "The slab's two sides differ, so its energy and stress are their means, and any pair of numbers is in the order of the terminations.", "The slab is bare and stoichiometric. A learned potential (PET-OMat) chose its cut.", "The values leave out spin–orbit coupling.", "The remaining notes are on the crystal's structure and ground state.", "Another structure of this formula, one from our own calculations in space group P-1, lies 47 meV per atom below the crystal.", "In a wide-gap oxide of Ti, V, Nb, Ta, Mo or W, the gap in r²SCAN is typically 0 to 15% below the measured edge of absorption, by our tests."], "caution": "Some of these results are doubtful; see the notes after them.", "structure": {"cell": {"a": 8.301, "b": 6.425, "c": 7.726, "beta": 117.77}, "sites": [["Ta", "4a", 0, 0.0145, 0], ["Nb", "4a", 0.0032, 0.4426, 0.3179], ["O", "4a", 0.0026, 0.0965, 0.2367], ["O", "4a", 0.0305, 0.2961, 0.9322], ["O", "4a", 0.2405, 0.4505, 0.3386], ["O", "4a", 0.2679, 0.0347, 0.6163], ["O", "4a", 0.4852, 0.2049, 0.0181]], "relaxed_in": "r²SCAN", "starting_structure": "a calculated one from the Alexandria database", "slab": {"atoms": 42, "thickness_A": 20.5, "surface_cell": {"a": 5.25, "b": 5.25, "gamma": 104.5}}}, "values": {"mean_surface_energy_J_per_m2": null, "ionisation_energy_eV": null, "electron_affinity_eV": null}, "ground_state": {"method": "r²SCAN", "program": "dft", "energy_above_hull_meV_per_atom": 50, "magnetic_order": "none"}, "notes_on_the_results": {"notes": ["As cut, the slab has an electric field inside, from a polar cut or from charge that passes between its sides, and it wasn't relaxed. Another termination of this face needn't have one. Such a field tilts a slab's levels, and makes its energy depend on its thickness. So its figures are unreliable, and none is given as a value."], "on_the_method": {"known_error": "None applies, since it gives no value."}}, "run_times": {"this_property": ["The learned potential PET-OMat, first guess at the structure, which DFT may not use (14 atoms): 8 s on 4 vCPUs (AMD EPYC).", "The learned potential PET-OMat, screening and relaxations of candidate slabs, 5 runs (at most 128 atoms): from 2.7 min (1 face) to 11 min (14 faces) on 16 vCPUs (AMD EPYC), summing to 24 min.", "r²SCAN relaxation in a fixed cell, 6 runs (cell with vacuum): from 44 s (42 atoms, 9 k-points, 10 steps) to 1.7 min (42 atoms, 9 k-points, 8 steps) on 16 vCPUs (Intel Xeon), summing to 7.5 min.", "r²SCAN single point, 18 runs: from 10 s (28 atoms, 32 k-points) to 9.8 min (168 atoms, 36 k-points, cell with vacuum) on 16 vCPUs, summing to 36 min.", "r²SCAN single point, 6 runs: from 20 s (14 atoms, 4×4×4 k-mesh) to 58 s (56 atoms, 4 k-points, cell with vacuum) on 4 vCPUs (Intel Xeon), summing to 3.5 min.", "r²SCAN single point with band energies, 3 runs (bands at 20 k-points, cell with vacuum): from 80 s (70 atoms, 12 k-points) to 2.3 min (84 atoms, 9 k-points) on 16 vCPUs (Intel Xeon), summing to 5.3 min.", "r²SCAN single point with band energies, 2 runs (14 atoms, bands at 1 k-point): 20 s (32 k-points) and 22 s (45 k-points) on 4 vCPUs (Intel Xeon).", "HSE06 single point with band energies (14 atoms, 32 k-points, bands at 2 k-points): 21 s on 16 vCPUs (Intel Xeon).", "HSE06 single point, 2 runs (4 k-points, cell with vacuum): 64 s (42 atoms) and 87 s (56 atoms) on 16 vCPUs (Intel Xeon).", "Together these used 21 vCPU-hours.", "These runs were for 6 cuts of its faces together."]}}